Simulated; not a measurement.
{"fragment": "CO", "formula": "CO", "covered_by": "Si*, 16 in the cell, or 13.7 a nm²", "face": "CoSi(100)", "about": "Part of a network of reactions for the thermal atomic layer deposition of CoSi on itself. The slab was cut from the crystal at rev-vdW-DF2's lattice (a = 4.419 Å), and is 7.5 Å thick, with its lowest 50% of atoms held and Co and Si outermost. In rev-vdW-DF2 it had the lowest surface energy, by only 1 to 3%, of 29 endings of 6 low-index faces that aren't polar, each in its smallest cell, at chemical potentials midway between those of the film's equilibria with its two neighbouring solids. In rev-vdW-DF2's tests of this slab with Cl, CO and an adatom, a finer k-mesh than the energies' moved an energy of adsorption by up to 0.008 eV (0.5%), a wider cell (where the site was the same) by 0.005 eV (0.3%), and more held layers by 0.01 eV (0.7%), where the percentages are of those energies' mean size. The clean slab has no moment in rev-vdW-DF2, but r²SCAN+rVV10 has a magnetic state that is 20 meV an atom lower, which isn't used.", "method": "Plane-wave PAW DFT in our DFT code. rev-vdW-DF2 made the structures and vibrations, from starts that learned potentials proposed, and r²SCAN+rVV10, optB88-vdW and RPBE are single points on those structures. optB88-vdW is close kin to rev-vdW-DF2, so their agreement shows little. RPBE has no dispersion, so it binds large fragments too weakly, to the slab and to each other. A star marks what is adsorbed. Energies are electronic, with no zero-point energy unless they say so. PET-MAD ran with D3 dispersion. The slab is Co48Si48, with its lowest 48 atoms held, in a cell of 1.17 nm² by 27.5 Å, with a dipole correction. Its k-mesh is 2×2 shifted for structures and 3×3 for energies, which are extrapolated from a Gaussian smearing of 0.2 eV. Each energy had a search for lower electronic states. rev-vdW-DF2's also tested for a magnet, and the other methods have spin only where it found one. In a bond or a structure the slab's atoms are marked (s) and the layer's (l), and z is from the slab's highest atom under the layer alone. Atoms count as bonded within 1.22 times the sum of their covalent radii plus 0.1 Å, and hollows of different stacking aren't told apart. Wavenumbers are with the slab held still, so by the reduced mass the stretch of a bond to one of its atoms is too low, by up to about half where that atom is much the lighter. The layer is held still too, so the stretch of a heavy atom's bond to one of its light atoms can be several times too low. The layer serves as the surface. Its atoms stay near their places in the lowest arrangement found in which all touch the slab, and none of the slab's moves by over about 1.8 Å. Each energy is taken against that layer alone. Whatever the equation names is added to the whole layer. Whether such a layer would form, or last at a process's temperature, isn't tested here.", "the_layer_alone_in_rev-vdW-DF2": {"copies_by_their_bonds": {"Si to 1 Co and 1 Si": 6, "Si to 2 Co and 1 Si": 3, "Si to 1 Co": 2, "Si to 2 Co and 2 Si": 2, "Si to 1 Si": 2, "Si to 2 Co and 3 Si": 1}, "contacts_of_bonding_length_between_copies": {"Si–Si": 22}}, "known_errors": ["Against 9 binding energies of H, O and small molecules on Ru, Rh and Ir, derived from measurements, the mean absolute error was 0.33 eV (29% of the mean size) in rev-vdW-DF2, 0.49 (43%) in r²SCAN+rVV10, 0.33 (29%) in optB88-vdW and 0.29 (25%) in RPBE. In rev-vdW-DF2, all of them were too strong. RPBE's error is mostly that of NH₃ and two alkanes, which it binds too weakly or not at all. In rev-vdW-DF2, 7 differences between them of over 0.2 eV (0.61 on average) were 25% off, and 100% had the right sign. So rev-vdW-DF2 missed our pass mark (0.2 eV and 25%, with differences under 50% off and 85% right in sign). Trends between faces are barely tested. No measured case had a halogen, a precursor or a large ligand, or was on Mo or a compound.", "That check is of clean faces. Among spectators only two values were checked, water's binding among O on Ru and CO's barrier to burning among O on Rh (with 0.44 of a layer, against the measured 0.5), and the mean absolute error was 0.18 eV (20% of the mean size) in rev-vdW-DF2, 0.33 (37%) in r²SCAN+rVV10, 0.18 (21%) in optB88-vdW and 0.27 (30%) in RPBE. These are too few for a pass.", "A lower arrangement may exist. A fragment that is no step's reactant has seldom had such a start.", "Of 161 random states and tops on covered faces, a search twice as long from another seed found one lower by over 0.1 eV for 29 (18%), by 1.12 eV at most, and only a higher one for 25. It found one for 1 of the 2 that had none.", "In 14 random cases with no spin in the narrower cells, VASP's r²SCAN+rVV10 gave the saddles' heights over their two ends within 0.008 eV of this program's on average (1.0% of their mean size), and 0.04 eV at worst."], "search": "The learned potential PET-MAD relaxed 40 starts, and then 16 changes to the lowest. Another learned potential relaxed the lowest again, with more starts. DFT relaxed 5 of the proposed structures.", "reaction": "CO(g) → CO*", "its_energy_eV": {"covered": {"rev-vdW-DF2": -0.5, "r²SCAN+rVV10": -0.52, "optB88-vdW": -0.49, "RPBE": -0.15, "range": "0.37 eV, 89% of their mean size (0.03 eV without RPBE)", "signs": "agree"}, "clean": {"rev-vdW-DF2": -2.08, "r²SCAN+rVV10": -2.26, "optB88-vdW": -2.04, "RPBE": -1.72}}, "rise_from_the_clean_face_eV": {"rev-vdW-DF2": 1.59, "r²SCAN+rVV10": 1.74, "optB88-vdW": 1.56, "RPBE": 1.57, "range": "0.18 eV, 11% of their mean size (0.18 eV without RPBE)", "signs": "agree"}, "in_rev-vdW-DF2": {"bonded": "C to 2 Si", "bonded_on_the_clean_face": "C to 1 Co", "bonds_to_the_slab_Å": {"C1–Si(l)": [1.96, 2.02]}, "own_bonds_Å": {"C1–O2": 1.19}, "bader_charge_e": -1.01, "bader_charges_e": {"C1": 0.04, "O2": -1.05}, "work_function_eV": {"the_layer_alone": 4.54, "with_it": 4.83}, "wavenumbers_cm-1": "54 172 320 382 482 1713", "structure_Å": "C1 0.00 0.00 3.14; O2 0.03 -0.29 4.30; Si(l) 1.22 0.30 1.63; Si(l) -1.48 0.25 1.78"}, "doubts": ["Some of these results are doubtful; see the notes after them."], "notes_on_the_results": {"doubts": ["In rev-vdW-DF2 1 of 5 starts of CO* didn't stay as they were. The lowest of those moved an atom of the surface by 1.7 Å, 0.03 eV below the given state, which may be short-lived."]}, "run_times": ["a search for a fragment's layers with the learned potential PET-MAD (120 atoms): 4,148 s on 16 vCPUs (AMD EPYC).", "anneals by molecular dynamics, and relaxations with a learned potential, and not DFT (112 atoms): 157 s on one shared H100.", "relaxations with a learned potential, and not DFT, 2 runs (112 to 114 atoms): 2 to 10 s each on one shared H100.", "rev-vdW-DF2 relaxation of a slab in our DFT code, 9 runs (112 to 114 atoms): 84 to 386 s each on 16 vCPUs (AMD EPYC, Intel Xeon).", "rev-vdW-DF2 single point on a slab in our DFT code, with a search for lower electronic states, 4 runs (112 to 114 atoms): 28 to 774 s each on 16 vCPUs (AMD EPYC, Intel Xeon).", "a search for a fragment's poses with the learned potential PET-MAD (114 atoms): 397 s on 16 vCPUs (Intel Xeon).", "r²SCAN+rVV10 single point on a slab in our DFT code, with a search for lower electronic states, 2 runs (112 to 114 atoms): 271 to 567 s each on 16 vCPUs (Intel Xeon).", "optB88-vdW single point on a slab in our DFT code, with a search for lower electronic states, 2 runs (112 to 114 atoms): 52 to 75 s each on 16 vCPUs (AMD EPYC).", "RPBE single point on a slab in our DFT code, with a search for lower electronic states, 2 runs (112 to 114 atoms): 75 to 97 s each on 16 vCPUs (AMD EPYC).", "rev-vdW-DF2 force constants of an adsorbate by finite differences in our DFT code (114 atoms): 270 s on 16 vCPUs (AMD EPYC)."]}